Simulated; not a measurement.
{"formula": "MgCo5Ga4", "space_group": "P4/mmm", "property": "electric field gradients and quadrupole couplings", "method": {"name": "r²SCAN", "program": "dft", "known_error": "In our tests on 74 crystals, none a known magnet or with a U, 83 quadrupole couplings lay typically 10% from the measured ones, but small ones can be far off, and in four salts with nearly degenerate d orbitals Fe's Mössbauer splittings were mostly 1.6 to 3 times too large."}, "notes": ["The gradients are for atoms at rest. Vzz is the tensor's principal value of largest size. A coupling is the size of eQVzz/h, for the isotope's tabulated quadrupole moment Q (Stone, IAEA, INDC(NDS)-0833, 2021). A site's number counts its element's sites in the structure's order.", "The gradients are those of the magnetic state, whose order, uneven filling of the orbitals or slight distortion can give a site a gradient or an asymmetry that the structure's symmetry forbids. Where it makes a site's atoms differ, the largest is given. An NQR line leaves out the hyperfine field of that order, which would split it.", "The remaining notes are on the crystal's structure and ground state.", "r²SCAN puts the magnetic metals Cr, Fe and Co too low in energy beside many of their compounds, so one that has been made can seem unstable, most of all where that element is among its competing phases.", "r²SCAN can give a metal moments that are too large, or that the real one lacks, and can choose the wrong order."], "caution": "Some of these results are doubtful; see the notes after them.", "values": {"sites": {"Mg": {"Vzz_1e21_V_per_m2": 0.39, "asymmetry": 0.83, "isotope": "25Mg", "quadrupole_coupling_size_MHz": 1.88, "highest_NQR_line_MHz": 0.51}, "Co1": {"Vzz_1e21_V_per_m2": -2.95, "asymmetry": 0.91, "isotope": "59Co", "quadrupole_coupling_size_MHz": 30.0, "highest_NQR_line_MHz": 5.85}, "Co2": {"Vzz_1e21_V_per_m2": 1.38, "asymmetry": 0.53, "isotope": "59Co", "quadrupole_coupling_size_MHz": 14.0, "highest_NQR_line_MHz": 2.91}, "Co3": {"Vzz_1e21_V_per_m2": -2.78, "asymmetry": 0.92, "isotope": "59Co", "quadrupole_coupling_size_MHz": 28.2, "highest_NQR_line_MHz": 5.49}, "Ga1": {"Vzz_1e21_V_per_m2": 0.94, "asymmetry": 0.29, "Vzz_axis": "at right angles to c", "isotope": "69Ga", "quadrupole_coupling_size_MHz": 3.89, "highest_NQR_line_MHz": 1.97}, "Ga2": {"Vzz_1e21_V_per_m2": -0.85, "asymmetry": 0.05, "Vzz_axis": "at right angles to c", "isotope": "69Ga", "quadrupole_coupling_size_MHz": 3.51, "highest_NQR_line_MHz": 1.75}}}, "structure": {"cell": {"a": 2.91, "c": 14.324}, "sites": [["Mg", "1a", 0, 0, 0], ["Co", "1d", 0.5, 0.5, 0.5], ["Co", "2h", 0.5, 0.5, 0.1145], ["Co", "2h", 0.5, 0.5, 0.3058], ["Ga", "2g", 0, 0, 0.2043], ["Ga", "2g", 0, 0, 0.4018]], "relaxed_in": "r²SCAN", "starting_structure": "a calculated one from the Alexandria database"}, "ground_state": {"method": "r²SCAN", "program": "dft", "energy_above_hull_meV_per_atom": 60, "magnetic_order": "antiferromagnetic"}, "notes_on_the_results": {"notes": ["By Löwdin's projections, Ga1's p orbital along the axis of Vzz holds 0.82 electrons, and the two across it 0.89 each on average; Ga2's p orbital along the axis of Vzz holds 0.83 electrons, and the two across it 0.81 each on average. These counts move charge from anions to cations, so they compare only between sites with like neighbours, and to about 0.03 electron. In our tests an imbalance of under 0.2 electron followed the gradient poorly.", "At Mg, Co1, Co2 and Co3, a coarser mesh of k-points may change the gradient by up to a quarter, or by 0.04 × 10²¹ V/m² where it is small.", "Where the asymmetry is near 1, Vzz's sign and axis say little.", "The remaining notes are on the crystal's structure and ground state.", "In its magnetic order, a distortion strains the crystal by up to 2.0%, which is averaged out in the structure that is given."]}, "run_times": {"this_property": ["r²SCAN single point with electric field gradients, 2 runs (20 atoms, spin-polarised): 1.9 min (360 k-points) and 3.6 min (880 k-points) on 16 vCPUs (AMD EPYC).", "r²SCAN single point (20 atoms, 392 k-points, spin-polarised): 2.4 min on 16 vCPUs (AMD EPYC).", "Together these used 2.1 vCPU-hours."]}}